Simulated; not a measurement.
{"formula": "Y4Rh3Au", "space_group": "P4/mmm", "property": "orbital make-up of the electronic states", "method": {"name": "r²SCAN, with Löwdin's projections of the states", "program": "our DFT code", "known_error": "In our tests on 61 crystals, our DFT code and VASP agreed within 0.05 eV on a centre and 1 point on a share nine times in ten, but another choice of orbitals often changes a share by 10 to 60% of itself, and typically moves a centre by 0.1 eV, or by 0.3 for an early metal's d and 0.7 for a metal's p."}, "notes": ["Our DFT code projects the states on free atoms' orbitals, made orthogonal by Löwdin's method, and our own script averages over energy, so counts and shares are approximate.", "A shell's centre is the mean energy of the middle 80% of its filled states, over all its element's atoms, and its marks are the means around their 10% and 90% points. Its count includes its share of the bonds, so a formally empty shell has one too.", "Energies are from the Fermi level, and states are counted down to −12 eV, or −17 for Y 4d. A shell may have gaps between its marks, so its centre is a mean and needn't be a level. Weight in a distant band can pull a mark far out, and the centre too.", "Densities of states are of both spins, and are converged to about 5%, except beside narrow peaks and in dips. Those at the Fermi level are averaged over about 0.1 eV, so beside a steep edge they take in its tail.", "The rest of the states lies in shells that aren't named, such as most elements' outer s, or in no orbital, as between the atoms. Most metals' empty p shells aren't projected on, so their neighbours' counts and shares take in part of that weight.", "The d shell of Y is wide enough to take in part of the neighbours' states, so its weight in the filled states and at the Fermi level can be too high.", "These states are calculated without spin–orbit coupling, which would split Au 5d."], "caution": "The crystal's structure or ground state is in some doubt; see the notes after the results.", "structure": {"cell": {"a": 4.901, "c": 6.901}, "sites": [["Y", "4i", 0, 0.5, 0.2442], ["Rh", "1a", 0, 0, 0], ["Rh", "1b", 0, 0, 0.5], ["Rh", "1c", 0.5, 0.5, 0], ["Au", "1d", 0.5, 0.5, 0.5]], "relaxed_in": "r²SCAN", "starting_structure": "a calculated one from the Alexandria database"}, "values": {"filled_shells": {"Y 4d": {"electrons_per_atom": 2.0, "centre_eV": -2.51, "lower_mark_eV": -4.8, "upper_mark_eV": -0.6}, "Rh 4d": {"electrons_per_atom": 8.4, "centre_eV": -2.39, "lower_mark_eV": -3.3, "upper_mark_eV": -1.4}, "Au 5d": {"electrons_per_atom": 9.5, "centre_eV": -5.43, "lower_mark_eV": -5.6, "upper_mark_eV": -4.7}}, "states_at_the_fermi_level_per_eV_per_atom": 0.59, "mean_states_per_eV_per_atom_in_ranges_from_the_fermi_level": {"−1.5 to 0 eV": 0.47, "−0.3 to 0 eV": 0.51, "0 to 0.3 eV": 0.56, "0 to 1.5 eV": 0.71}, "shares_at_the_fermi_level_percent": {"Y 4d": 38, "Rh 4d": 37, "Au 5d": 2, "the rest": 23}, "states_at_the_fermi_level_per_eV_per_atom_of_its_element": {"Y 4d": 0.45, "Rh 4d": 0.58, "Au 5d": 0.091}}, "ground_state": {"method": "r²SCAN", "program": "our DFT code", "energy_above_hull_meV_per_atom": 33, "magnetic_order": "none"}, "notes_on_the_results": {"notes": ["Within 1.5 eV of the Fermi level the density of states, per eV and atom and averaged over about 0.1 eV, is highest (1.04) at the upper end of that range. Within 1.5 eV of the Fermi level it is lowest (0.27) at −0.55 eV.", "The remaining notes are on the crystal's structure and ground state.", "Another structure of this formula, one built by analogy with a form of Y₄Ag₃Au, in space group P4/mmm too but with its atoms arranged differently, lies 20 meV per atom below the crystal."]}, "run_times": {"this_property": ["Our DFT code, r²SCAN single point with density of states, 3 runs (8 atoms, 1,960-point k-mesh for the density of states, spin-polarised): from 43 s (245 k-points) to 63 s (968 k-points) on 16 vCPUs (AMD EPYC), summing to 2.8 min."]}}